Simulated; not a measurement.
{"formula": "Zr6Bi2P", "space_group": "P-62m", "property": "phonon-limited electrical resistivity", "method": {"name": "Harmonic phonons and their coupling to the electrons by linear response in r²SCAN, without spin–orbit coupling, and then the Boltzmann equation, whose result our own script scales to the converged plasma energy", "program": "dft", "known_error": "In our tests it gave 0.35 to 1.6 times the measured resistivities of 37 compounds, and typically 0.85 times."}, "notes": ["Bi and P are ordered here on sites with like surroundings, over which a real sample may mix them at random. The resistivity is the ordered model's. Scattering by disorder is left out, and can far outweigh the phonons', so the disordered alloy's may be many times higher.", "The mesh of phonons stands for a supercell 12 Å wide. The electrons' smearing of 0.4 eV, with which the phonons were calculated, can hide a weak charge-density wave. For the sums over the Fermi surface, the phonons and their coupling were interpolated onto a much denser mesh.", "The resistivity that is given without an axis is the inverse of the conductivity's mean over directions, the mean free path is a mean too, and the plasma energy a root mean square.", "Spin–orbit coupling is left out, which may matter with Bi.", "In our tests on 20 superconductors, λ in r²SCAN was typically 1.5 times the value inferred from experiment."], "caution": "Some of these results are doubtful; see the notes after them.", "values": {"resistivity_300K_microohm_cm": 140, "resistivity_by_axis_300K_microohm_cm": {"a": 180, "c": 93}, "resistivity_rise_300K_percent_per_K": 0.36, "resistivity_77K_microohm_cm": 23, "resistivity_of_8nm_wire_along_best_of_three_axes_300K_microohm_cm": 110, "current_weighted_mean_free_path_300K_nm": 2.1, "drude_lifetime_300K_fs": 6.7, "electronic_thermal_conductivity_by_wiedemann_franz_300K_W_per_m_K": 5.3, "plasma_energy_eV": 2.3, "plasma_energy_by_axis_eV": {"a": 2.0, "c": 2.8}, "root_mean_square_fermi_speed_1e6_m_per_s": 0.25, "states_of_both_spins_at_fermi_level_per_eV_per_atom": 0.69, "electron_phonon_coupling_lambda": 0.62, "transport_electron_phonon_coupling": 0.64, "phonon_energy_below_which_half_of_the_transport_coupling_lies_meV": 16, "phonon_energy_below_which_half_of_the_resistivity_at_77K_lies_meV": 13}, "structure": {"cell": {"a": 7.711, "c": 3.864}, "sites": [["Zr", "3f", 0.2376, 0, 0], ["Zr", "3g", 0.625, 0, 0.5], ["Bi", "2c", "1/3", "2/3", 0], ["P", "1b", 0, 0, 0.5]], "relaxed_in": "r²SCAN", "starting_structure": "a calculated one from the Open Quantum Materials Database"}, "ground_state": {"method": "r²SCAN", "program": "dft", "energy_above_hull_meV_per_atom": 0, "magnetic_order": "none"}, "notes_on_the_results": {"notes": ["In μΩ cm, the resistivity is 1207 times the transport coupling, λ_tr, over the square of the plasma energy in eV, times 0.96 for how fully 300 K excites the phonons, and times 0.99 for the rest: the current favours the states that scatter least, and the bands change within kT of the Fermi level. The rise with temperature and the value at 77 K are by Ziman's formula, which at 77 K lay 10 to 80% above the full Boltzmann equation in our tests.", "The mean free path is so short that a real crystal's resistivity would begin to saturate, below the value given. The wire is a square one along c, the best of three directions at right angles, whose walls scatter every electron diffusely. Wires in other directions may differ: in our two tests on cubic metals, they gave up to 7% more in NiAl, and about twice as much in ReO₃.", "The mean free path isn't scaled to the converged plasma energy, and its convergence with the mesh for the Fermi surface wasn't checked. With an eighth of the points on the mesh for the Fermi surface, the resistivity comes out within 1%, and the wire's differs by under 1%. The full mesh's density of states is within 3% of the converged one. The phonons' own mesh wasn't refined. At q = (0, 0, 0.5) and q = (0.5, 0, 0.5) in the reciprocal axes of the cell that is given, where a distortion would double the primitive cell, the phonons are merely interpolated, so an instability there could be missed."]}, "run_times": {"this_property": ["r²SCAN single point, 2 runs (9 atoms): 9 s (54 k-points) and 27 s (637 k-points) on 4 vCPUs (Intel Xeon).", "r²SCAN relaxation (9 atoms, 250 k-points, 2 steps): 15 s on 4 vCPUs (Intel Xeon).", "r²SCAN DFPT electron–phonon coupling with its ground state, Boltzmann resistivity and Eliashberg equations (9 atoms, 324 k-points, 12-point q-mesh, 6,144-point fine k- and q-mesh): 9.5 min on 60 vCPUs (Intel Xeon).", "Together these used 9.6 vCPU-hours."]}}